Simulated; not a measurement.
{"formula": "TiCo", "space_group": "Pm-3m", "property": "surface energy and work function", "of": {"face": "(1 1 0)", "termination": "TiCo, with TiCo at 2.11 Å beneath it as cut"}, "method": {"name": "r²SCAN on a slab", "program": "dft", "known_error": "In our r²SCAN tests on four faces of Fe and Ni, work functions were 0.25 to 1.0 eV too low, and Fe's mean surface energy matched measurement; other magnets' are untested."}, "notes": ["The slab was started in the crystal's magnetic order, and no other was tried at the face.", "The surface stress is rough: in our test on one face of a metal, it went from 0.8 to 1.9 N/m with the mesh and the thickness.", "The moments are sizes, for each element's outermost atoms, however deep those lie. Each is within a sphere whose radius is about 0.4 of its atom's shortest bond, so a change in that bond at the face changes the value by that alone.", "The cut breaks 31.7 Ti–Co (2.59 Å), 15.8 Co–Co (2.99 Å) and 15.8 Ti–Ti (2.99 Å) bonds per nm², for the two new faces together.", "The slab is bare and stoichiometric. A learned potential (PET-OMat) chose its cut and starting positions, from which r²SCAN relaxed it. A reconstruction may have been missed, and no other thickness was tried.", "The remaining notes are on the crystal's structure and ground state.", "r²SCAN can give a metal moments that are too large, or that the real one lacks, and can choose the wrong order."], "values": {"surface_energy_J_per_m2": 2.3, "work_function_eV": 4.17, "tensile_surface_stress_averaged_over_directions_N_per_m": 3.0, "outer_atoms_move_out_from_slab_middle_A": {"Co": -0.22, "Ti": 0.05}, "moment_within_spheres_of_topmost_atoms_μB": {"Co": 1.16}, "their_moment_within_spheres_in_the_crystal_μB": {"Co": 1.4}}, "structure": {"cell": {"a": 2.988}, "sites": [["Ti", "1a", 0, 0, 0], ["Co", "1b", 0.5, 0.5, 0.5]], "relaxed_in": "r²SCAN", "starting_structure": "a calculated one from the Materials Project", "slab": {"atoms": 14, "thickness_A": 14.8, "surface_cell": {"a": 2.99, "b": 4.23, "gamma": 90.0}}}, "ground_state": {"method": "r²SCAN", "program": "dft", "energy_above_hull_meV_per_atom": 0, "magnetic_order": "ferromagnetic"}, "run_times": {"this_property": ["The learned potential PET-OMat, first guess at the structure, which DFT may not use (2 atoms): 4 s on 4 vCPUs (AMD EPYC).", "The learned potential PET-OMat, screening and relaxations of candidate slabs, 3 runs (at most 96 atoms): from 17 s (1 face) to 32 s (7 faces) on 16 vCPUs (AMD EPYC), summing to 67 s.", "r²SCAN relaxation in a fixed cell, 6 runs (spin-polarised, cell with vacuum): from 50 s (10 atoms, 169 k-points, 4 steps) to 10 min (28 atoms, 45 k-points, 5 steps) on 16 vCPUs, summing to 26 min.", "r²SCAN single point, 6 runs (spin-polarised, cell with vacuum): from 37 s (14 atoms, 169 k-points) to 6.7 min (28 atoms, 104 k-points) on 16 vCPUs, summing to 17 min.", "r²SCAN single point, 5 runs (spin-polarised): from 16 s (2 atoms, 7,942 k-points) to 2.5 min (4 atoms, 3,952 k-points) on 4 vCPUs (AMD EPYC), summing to 5.0 min.", "Together these used 12 vCPU-hours.", "These runs were for 6 cuts of its faces together."]}}